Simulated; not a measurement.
{"subject": "Diffusion of one Mn adatom on Ru(0001), with a full layer of H in fcc hollows", "series": ["Adatoms on Ru(0001), with a full layer of H in fcc hollows, in which the adatom changes"], "substrate": "The cell has Ru₆₄H₁₆ and one adatom, in 10.79 × 10.79 Å at 120°, and is 22.9 Å high. The slab was cut from the bulk crystal, with 4 atomic layers. The lowest 2 are held at the bulk's places. Its lattice constants are r²SCAN+rVV10's. The clean slab was relaxed in each semilocal method, also from one random shake, which found nothing lower by over 0.02 eV.", "method": {"r²SCAN+rVV10": "Plane-wave PAW in the DFT code, with a cutoff of 510 eV (the middle of a smooth one), 3 × 3 k-points centred on Γ, Gaussian smearing of 0.15 eV extrapolated to zero, and a dipole correction. Spin is collinear, with a free moment. Each site and saddle is converged to 0.03 eV/Å on DFT's own forces, and each saddle's DFT curvature along its path is negative or nearly zero, unless a doubt says otherwise. Forces had an SCF tolerance of 1e-6 eV an atom, which is looser than the default. Each energy had the default, and the program's search for lower electronic states.", "rev-vdW-DF2": "Converged in the same way in the same cell, with a cutoff of 510 eV. Its points began at r²SCAN+rVV10's, and it had no search of its own for other sites or paths.", "RPBE": "Converged in the same way in the same cell, with a cutoff of 510 eV. Its points began at r²SCAN+rVV10's, and it had no search of its own for other sites or paths.", "search": "The learned potential PET-OMat-S v1.0.0, corrected to this case's 11 r²SCAN+rVV10 points, proposed the structures. From 6 unlike places it found 1 site and traced 1 path between sites. Exchange with the surface's atoms isn't covered. Every energy here is DFT's, but which sites a saddle joins, and the stability of each point in other directions, rest on that corrected potential. Two uncorrected potentials also relaxed starts on and between the surface's caps. DFT tried 1 proposal of theirs, which gave no site under the lowest until then.", "left_out": "The energies have no zero-point or thermal part, and no spin–orbit coupling. The cell is neutral, and the surface has no defects but those named."}, "known_errors": ["Against 87 measured barriers on flat faces, mostly of metals, r²SCAN+rVV10's median error is 26% (0.08 eV), more often too high than too low, which misses our mark of 20%. Between cases that share an adatom or a substrate and differ by over 0.1 eV, it has the right order in 169 of 186 pairs, with a mean error of 47% of the mean difference. The measurements have errors too, and those of different laboratories sometimes differ severalfold. Only 9 of them aren't on metals (Ge(001), Si(001), TiO2(110), graphene), and there the median error is 31% (0.09 eV), or 26% in PBEsol.", "Against 26 measured adsorption energies of metal atoms, nearly all on metals, r²SCAN+rVV10's median error is 26% (0.53 eV; always guessing the measured median gives 15%), and it binds too strongly in 21. That misses our mark of 10%.", "A harder search from other starts, begun on another potential, was made for 19 random cases of this sort (4 slower ones, on the less symmetric faces above all, had not ended, and may do worse). It changed 1 of 18 barriers by over 0.03 eV (+0.12 eV), and 3 more had a value in only one of the searches. Rearranged structures are only met by chance, and it met one over 0.1 eV below the usual search's lowest in 4 of those cases. In one its lowest site was 0.1 eV (3%) lower.", "Thicker or wider slabs of this sort weren't tried with an adatom."], "meanings": "An adsorption energy is from the clean slab and the free atom, and is negative where the atom binds. A barrier for hopping is the highest saddle on the lowest route that was found from the adatom's lowest site to a copy of it, less that site's energy. A structure counts as rearranged, and not as a site, if an atom of the slab has left its place, or if the adatom lies over 2 Å below where it would touch the slab from above (by covalent radii). Hydrogen isn't counted in that height, and at a site the hydrogens may have turned, and one may have left its atom, by up to 4.2 Å.", "energies_eV": {"barrier for hopping, in the easiest direction": {"r²SCAN+rVV10": 0.266, "rev-vdW-DF2": 0.275, "RPBE": 0.231}, "adsorption energy": {"r²SCAN+rVV10": -2.62, "rev-vdW-DF2": -2.567, "RPBE": -2.037}}, "agreement_between_methods": ["The barrier for hopping spans 0.044 eV among these 3 methods, or 17% of their mean size.", "The adsorption energy spans 0.583 eV among these 3 methods, or 24% of their mean size.", "They agree on the sign of each energy that more than one of them gives."], "rates_per_second": {"about": "At 25, 100, 250 and 400 °C, for crossing one copy of that saddle from the site that its barrier counts from, by transition-state theory with no tunnelling or recrossing. Every method takes r²SCAN+rVV10's prefactors, which treat the adatom alone, on a held slab, as a quantum harmonic oscillator. The prefactors haven't been checked against measurements, and an error of 0.1 eV in a barrier changes a rate 49-fold at 25 °C and 5.6-fold at 400 °C.", "hopping, in the easiest direction": {"prefactor": "3.6e12, 3.6e12, 3.6e12, 3.6e12 (from vibrations of 4.1, 4.1 and 5.7 THz at the site, and 4.5 and 5.9 THz across the saddle)", "r²SCAN+rVV10": "1.2e8, 9.2e8, 9.8e9, 3.7e10", "rev-vdW-DF2": "8.1e7, 6.9e8, 8.0e9, 3.1e10", "RPBE": "4.5e8, 2.7e9, 2.1e10, 6.7e10", "fastest_over_slowest": "5.5, 3.9, 2.7, 2.1"}}, "routes_in_r²SCAN+rVV10": {"barrier for hopping, in the easiest direction": "Routes of this height span the whole plane. On the corrected potential one of them has 1 move, of 2.7 Å, and advances by (-1.4, 2.3) Å."}, "sites_and_saddles_in_r²SCAN+rVV10": {"lowest site": {"nearest_neighbours_A": "3 H at 1.95, 3 Ru at 2.60", "height_over_the_clean_slab's_outermost_atom_A": 1.05, "most_displaced_atom_of_the_slab": "H, by 0.10 Å", "adatom's_Bader_charge_e": 0.84, "adatom's_Hirshfeld_moment_muB": 4.42, "cell's_moment_muB": 3.9, "change_in_the_work_function_eV": -0.91, "atoms_around_the_adatom_A": "Mn 0.00 0.00 0.00; H -1.43 0.83 -1.03; H 1.43 0.83 -1.03; H 0.00 -1.65 -1.03; Ru -1.38 -0.80 -2.05; Ru 0.00 1.60 -2.05; Ru 1.38 -0.80 -2.05; H -2.69 -1.55 -1.02; H 0.00 3.11 -1.02; H 2.69 -1.55 -1.02; Ru -2.72 1.57 -2.09; Ru 0.00 -3.15 -2.09; Ru 2.72 1.57 -2.09; Ru 0.00 0.00 -4.20"}, "saddle of the hop": {"energy_over_the_lowest_site_eV": 0.266, "nearest_neighbours_A": "1 H at 1.86, 1 Ru at 2.41, 2 H at 2.47, 2 Ru at 2.76", "height_over_the_clean_slab's_outermost_atom_A": 1.08, "most_displaced_atom_of_the_slab": "H, by 1.13 Å, with its neighbours 2 Ru at 1.80, 1 Mn at 1.86 Å", "adatom's_Bader_charge_e": 0.81, "adatom's_Hirshfeld_moment_muB": 4.56, "cell's_moment_muB": 4.05, "change_in_the_work_function_eV": -0.92, "adatom's_rough_share_of_the_motion_along_the_path": 0.96, "atoms_around_the_adatom_A": "Mn 0.00 0.00 0.00; H -1.41 -0.82 -0.89; Ru 0.93 0.54 -2.16; H 0.92 2.03 -1.07; H 2.22 -0.22 -1.07; Ru -1.80 0.52 -2.03; Ru -0.45 -1.82 -2.03; H -1.81 2.05 -1.03; H 0.87 -2.59 -1.03; H -3.22 -0.16 -1.07; H -1.75 -2.71 -1.07; Ru -0.45 2.86 -2.10; Ru 2.25 -1.82 -2.10"}}, "clean_surface": {"work_function_eV": {"r²SCAN+rVV10": 5.06, "rev-vdW-DF2": 5.17, "RPBE": 4.83}, "top_layer's_d_band_centre_from_the_Fermi_level_eV": {"r²SCAN+rVV10": {"Ru": -1.83}}}, "free_atom": {"moment_muB": {"r²SCAN+rVV10": 5.0, "rev-vdW-DF2": 5.0, "RPBE": 5.0}}, "run_times": ["r²SCAN+rVV10 relaxation of a clean slab (80 atoms): 441 s on 16 vCPUs (AMD EPYC).", "search for sites and paths on the learned potential PET-OMat-S v1.0.0 (81 atoms): 86 s on 8 vCPUs (AMD EPYC).", "r²SCAN+rVV10 single points that steer the search in the DFT code, 4 runs (81 atoms): 185 to 428 s each on 16 vCPUs (AMD EPYC, Intel Xeon).", "search for sites and paths on the learned potential PET-OMat-S v1.0.0, corrected to the DFT points so far, 2 runs (81 atoms): 178 to 211 s each on 8 vCPUs (AMD EPYC).", "r²SCAN+rVV10 points that settle a minimum, and its search for lower states, in the DFT code (81 atoms): 438 s on 16 vCPUs (AMD EPYC).", "r²SCAN+rVV10 points that settle a saddle, and its search for lower states, in the DFT code (81 atoms): 2,183 s on 16 vCPUs (Intel Xeon).", "search for sites between the caps, on the learned potential PET-OMat-S v1.0.0 (81 atoms): 40 s on 16 vCPUs (Intel Xeon).", "search for sites between the caps, on the learned potential PET-MAD-S v1.6.0 (81 atoms): 95 s on 16 vCPUs (AMD EPYC).", "r²SCAN+rVV10 single point of a clean slab, with the search for lower states, in the DFT code (80 atoms): 426 s on 16 vCPUs (AMD EPYC).", "r²SCAN+rVV10 states of a free atom in the DFT code (1 atoms): 39 s on 8 vCPUs (AMD EPYC).", "r²SCAN+rVV10 single points for the adatom's vibrations in the DFT code, 2 runs (81 atoms): 958 to 1,000 s each on 16 vCPUs (Intel Xeon).", "rev-vdW-DF2 relaxation of a clean slab, 2 runs (80 atoms): 35 to 281 s each on 16 vCPUs (AMD EPYC).", "rev-vdW-DF2 single point of a clean slab, with the search for lower states, in the DFT code (80 atoms): 289 s on 16 vCPUs (AMD EPYC).", "rev-vdW-DF2 states of a free atom in the DFT code (1 atoms): 78 s on 8 vCPUs (Intel Xeon).", "rev-vdW-DF2 points that settle a minimum, and its search for lower states, in the DFT code (81 atoms): 573 s on 16 vCPUs (Intel Xeon).", "rev-vdW-DF2 points that settle a saddle, and its search for lower states, in the DFT code (81 atoms): 451 s on 16 vCPUs (AMD EPYC).", "RPBE relaxation of a clean slab, 2 runs (80 atoms): 30 to 266 s each on 16 vCPUs (AMD EPYC).", "RPBE single point of a clean slab, with the search for lower states, in the DFT code (80 atoms): 233 s on 16 vCPUs (AMD EPYC).", "RPBE states of a free atom in the DFT code (1 atoms): 37 s on 8 vCPUs (Intel Xeon).", "RPBE points that settle a minimum, and its search for lower states, in the DFT code (81 atoms): 306 s on 16 vCPUs (AMD EPYC).", "RPBE points that settle a saddle, and its search for lower states, in the DFT code (81 atoms): 623 s on 16 vCPUs (Intel Xeon)."]}